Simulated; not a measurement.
{"formula": "BiAuO2", "space_group": "P2_1/m", "property": "lattice thermal conductivity", "of": {"temperature_K": 600}, "method": {"name": "the phonons' Boltzmann equation with three-phonon, four-phonon and isotope scattering, and wave-like tunnelling between branches, on forces from r²SCAN+rVV10", "program": "The DFT code, phono3py 4.13 and FourPhonon 1.3, with our own scripts for the force constants", "known_error": "In our test of r²SCAN near 300 K on 7 crystals with such strongly damped phonons, it was typically a factor of 1.4 from the measured value, and mostly too low."}, "notes": ["The crystal is taken as perfectly ordered, and any mixing of its elements on one kind of site, as in a solid solution, would usually lower the conductivity, and greatly if their masses differ widely.", "The conductivity is a mean over directions, for the perfect lattice as it is at 0 K, whether or not that survives to this temperature.", "The force constants were fitted to the forces in 178 randomly displaced supercells, with Born charges found by perturbation theory with r²SCAN.", "The strongest bonds set the cubic forces' share, which says little of a loosely held atom.", "The carriers' medians are weighted by the heat that each mode carries, and that of the free path needn't be the product of the other two. These medians follow whichever modes still carry the heat, so more scattering can raise them.", "Branches are counted from the lowest at each wavevector.", "The phonons' mesh has 1,377 wavevectors, and a listed mode's share of the heat is that of all its equivalent wavevectors together. The modes nearest Γ also stand for the longer waves that the mesh misses, so their shares, and those of the lowest frequencies, depend on the mesh. The four-phonon rates are sampled at random, so the lifetime and share of a mode that is scattered mostly that way can be far off.", "Tunnelling between branches is in the conductivity, and is left out of the shares of the heat and of the medians.", "Wavevectors q are in the reciprocal axes of the conventional cell.", "The vibrations are calculated without spin–orbit coupling, which can shift them with such heavy atoms.", "The remaining notes are on the crystal's structure and ground state.", "In our tests on compounds of Rh, Ir, Pd, Pt or Au with oxygen or a halogen, the gap in r²SCAN+rVV10 was typically 30 to 50% narrower than HSE06's, which may itself be too wide.", "With spin–orbit coupling a gap in r²SCAN+rVV10 is usually too narrow, so it needn't be nearer the real one than the gap without."], "caution": "Some of these results are doubtful; see the notes after them.", "values": {"conductivity_W_per_m_K": 2.4, "conductivity_by_axis_W_per_m_K": {"a": 3.0, "b": 2.7, "c": 1.9}, "principal_conductivities_W_per_m_K": [1.6, 2.7, 3.0], "isotopically_pure_conductivity_W_per_m_K": 2.4, "conductivity_in_100_nm_grains_W_per_m_K": 1.9, "conductivity_by_axis_within_one_100_nm_grain_W_per_m_K": {"a": 2.3, "b": 2.3, "c": 1.5}, "frequency_below_which_heat_is_carried_in_100_nm_grains_cm-1": {"50%": 41, "90%": 225}, "percent_of_heat_by_the_lowest_three_branches_in_100_nm_grains": 69, "lattice_thermal_diffusivity_mm2_per_s": 1.1, "isochoric_heat_capacity_MJ_per_m3_K": 2.32, "heat_carriers": {"median_free_path_nm": 19, "median_speed_km_per_s": 1.8, "median_lifetime_ps": 10, "percent_of_heat_capacity_that_carries_half_the_heat": 1.4}, "frequency_below_which_heat_is_carried_cm-1": {"50%": 35, "90%": 157}, "percent_of_heat_by_frequency_cm-1": {"0 to 50": 70, "50 to 100": 15, "100 to 150": 4, "150 to 200": 1, "200 to 250": 2, "250 to 300": 3, "over 300": 4}, "percent_of_heat_by_branch": {"1": 31, "2": 27, "3": 18, "4": 2, "5": 2, "6": 2, "7 to 24": 18}, "modes_that_carry_the_most_heat": [{"branch": 3, "at": "q = (1/9, 1/17, 0)", "equivalent_wavevectors": 4, "frequency_cm-1": 26, "speed_km_per_s": 3.2, "lifetime_ps": 28, "percent_of_heat": 1.8}, {"branch": 1, "at": "q = (0, 1/17, 1/9)", "equivalent_wavevectors": 4, "frequency_cm-1": 11, "speed_km_per_s": 2.2, "lifetime_ps": 60, "percent_of_heat": 1.8}, {"branch": 3, "at": "q = (1/9, 0, 0)", "equivalent_wavevectors": 2, "frequency_cm-1": 23, "speed_km_per_s": 3.6, "lifetime_ps": 32, "percent_of_heat": 1.6}, {"branch": 2, "at": "q = (1/9, 1/17, −1/9)", "equivalent_wavevectors": 4, "frequency_cm-1": 15, "speed_km_per_s": 2.4, "lifetime_ps": 40, "percent_of_heat": 1.4}, {"branch": 1, "at": "q = (0, 0, 1/9)", "equivalent_wavevectors": 2, "frequency_cm-1": 9, "speed_km_per_s": 2.2, "lifetime_ps": 78, "percent_of_heat": 1.4}, {"branch": 2, "at": "q = (0, 0, 1/9)", "equivalent_wavevectors": 2, "frequency_cm-1": 10, "speed_km_per_s": 1.7, "lifetime_ps": 96, "percent_of_heat": 1.1}, {"branch": 3, "at": "q = (1/9, 1/17, −1/9)", "equivalent_wavevectors": 4, "frequency_cm-1": 28, "speed_km_per_s": 3.1, "lifetime_ps": 17, "percent_of_heat": 1.0}, {"branch": 1, "at": "q = (1/9, 0, −1/9)", "equivalent_wavevectors": 2, "frequency_cm-1": 12, "speed_km_per_s": 1.8, "lifetime_ps": 76, "percent_of_heat": 1.0}], "heat_capacity_weighted_anharmonic_linewidth_percent_of_frequency": 6.4, "cubic_forces_at_classical_thermal_displacements_percent_of_harmonic": 25, "four_phonon_percent_of_heat_carrying_phonons_scattering": 16, "tunnelling_percent_of_conductivity": 12}, "structure": {"cell": {"a": 6.397, "b": 3.587, "c": 6.65, "beta": 116.28}, "sites": [["Bi", "2e", 0.0769, 0.25, 0.2702], ["Au", "2e", 0.469, 0.25, 0.8116], ["O", "2e", 0.1179, 0.25, 0.6902], ["O", "2e", 0.8171, 0.25, 0.9183]], "relaxed_in": "r²SCAN+rVV10", "starting_structure": "a calculated one from the Materials Project"}, "ground_state": {"method": "r²SCAN+rVV10", "program": "dft", "energy_above_hull_meV_per_atom": 70, "magnetic_order": "none"}, "notes_on_the_results": {"notes": ["The direction of the lowest principal value lies 1° from the normal to a and b.", "The conductivity would be 19% higher without four-phonon scattering, and unchanged in the relaxation-time approximation.", "Our own correction for the longest sound waves, which phono3py's mesh samples poorly, gives 8% of the conductivity.", "The grains' walls are taken to scatter every phonon. The conductivity in grains includes 0.29 W/(m K) of tunnelling, which was calculated again with the walls' scattering added to the modes' widths. The values by axis within one grain include tunnelling.", "Tunnelling isn't calculated again for the mean values without four-phonon scattering and with one isotope of each element, but is held at 0.29 W/(m K).", "By the fitted force constants, the lowest optical mode at Γ is 63 cm⁻¹, moving the atoms mostly along b, with 50% of its kinetic energy on Au and 49% on Bi; and the lowest mode of the waves that double the cell, at q = (1/2, 0, 0), is 23 cm⁻¹, moving the atoms mostly along b, with 90% of its kinetic energy on Bi and 10% on O. Under 40 cm⁻¹ the fit can be off by tens of cm⁻¹, and can hide a weak instability. A mode can be low because its atoms are heavy, so these shares needn't show which atom is held most loosely.", "At 600 K its phonons are strongly damped. Heat then also shifts their frequencies, which is left out, and can change the value by a third or more.", "A separate calculation of its harmonic spectrum, by frozen waves, found no imaginary mode at its own wavevectors.", "The remaining notes are on the crystal's structure and ground state.", "Learned potentials relaxed some other structures of this formula and put them higher, and DFT didn't calculate them, so one may still be lower."]}, "run_times": {"this_property": ["Drawing of randomly displaced supercells: 2 s on 4 vCPUs (AMD EPYC).", "r²SCAN+rVV10 single point, 138 runs: from 6 s (24 atoms, 20 k-points) to 21 s (40 atoms, 32 k-points) on 16 vCPUs (AMD EPYC), summing to 26 min.", "r²SCAN+rVV10 single point, 44 runs (24 atoms): from 16 s (15 k-points) to 25 s (18 k-points) on 4 vCPUs (AMD EPYC), summing to 15 min.", "r²SCAN DFPT permittivity and Born charges with their ground state (8 atoms, 120 k-points, further k-points of its own for the field's response): 29 s on 16 vCPUs (AMD EPYC).", "phono3py and FourPhonon, phonon Boltzmann transport with three-phonon scattering and randomly sampled four-phonon processes, after a fit of force constants to given forces (8 atoms, 1,377 three-phonon q-points): 8.1 min on 16 vCPUs (AMD EPYC).", "Together these used 10 vCPU-hours."]}}